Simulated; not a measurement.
{"formula": "BaAgZn3", "space_group": "Fmm2", "property": "orbital make-up of the electronic states", "method": {"name": "r²SCAN, with Löwdin's projections of the states", "program": "our DFT code", "known_error": "In our tests on 61 crystals, our DFT code and VASP agreed within 0.05 eV on a centre and 1 point on a share nine times in ten, but another choice of orbitals often changes a share by 10 to 60% of itself, and typically moves a centre by 0.1 eV, or by 0.3 for an early metal's d and 0.7 for a metal's p."}, "notes": ["Our DFT code projects the states on free atoms' orbitals, made orthogonal by Löwdin's method, and our own script averages over energy, so counts and shares are approximate.", "A shell's centre is the mean energy of the middle 80% of its filled states, over all its element's atoms, and its marks are the means around their 10% and 90% points. Its count includes its share of the bonds, so a formally empty shell has one too.", "In our tests against measurement (in arXiv:1505.05245 and arXiv:2007.11150), r²SCAN put the d states of Zn and Cd 1.6 to 3.2 eV too high.", "Energies are from the Fermi level, and states are counted down to −12 eV, or −17 for Ba 5p and Zn 3d. A shell may have gaps between its marks, so its centre is a mean and needn't be a level. Weight in a distant band can pull a mark far out, and the centre too.", "Densities of states are of both spins, and are converged to about 5%, except beside narrow peaks and in dips. Those at the Fermi level are averaged over about 0.1 eV, so beside a steep edge they take in its tail.", "The empty d shell of Ba is projected on for the shares, and not for the counts.", "The d shell of Ba is wide enough to take in part of the neighbours' states, so its weight at the Fermi level can be too high.", "These states are calculated without spin–orbit coupling, which would split Ba 5p."], "caution": "Some of these results are doubtful; see the notes after them.", "structure": {"cell": {"a": 6.334, "b": 6.857, "c": 10.382}, "sites": [["Ba", "4a", 0, 0, 0], ["Ag", "4a", 0, 0, 0.3739], ["Zn", "4a", 0, 0, 0.6366], ["Zn", "8b", 0.25, 0.25, 0.2445]], "relaxed_in": "r²SCAN", "starting_structure": "a calculated one from the Alexandria database"}, "values": {"filled_shells": {"Ba 5p": {"electrons_per_atom": 6.0, "centre_eV": -13.78, "lower_mark_eV": -13.9, "upper_mark_eV": -13.6}, "Ag 4d": {"electrons_per_atom": 9.9, "centre_eV": -5.09, "lower_mark_eV": -5.9, "upper_mark_eV": -4.5}, "Zn 3d": {"electrons_per_atom": 10.0, "centre_eV": -7.46, "lower_mark_eV": -7.8, "upper_mark_eV": -7.1}}, "states_at_the_fermi_level_per_eV_per_atom": 0.51, "mean_states_per_eV_per_atom_in_ranges_from_the_fermi_level": {"−1.5 to 0 eV": 0.37, "−0.3 to 0 eV": 0.46, "0 to 0.3 eV": 0.58, "0 to 1.5 eV": 0.5}, "shares_at_the_fermi_level_percent": {"Ba 5d": 39, "Ag 4d": 1, "Zn 3d": 1, "the rest": 59}, "states_at_the_fermi_level_per_eV_per_atom_of_its_element": {"Ba 5d": 0.99, "Ag 4d": 0.032, "Zn 3d": 0.005}}, "ground_state": {"method": "r²SCAN", "program": "our DFT code", "energy_above_hull_meV_per_atom": 72, "magnetic_order": "none"}, "notes_on_the_results": {"notes": ["Within 1.5 eV of the Fermi level the density of states, per eV and atom and averaged over about 0.1 eV, is highest (0.63) at +0.65 eV. Within 1.5 eV of the Fermi level it is lowest (0.24) at the lower end of that range.", "The rest of the states lies in shells that aren't named, such as most elements' outer s, or in no orbital, as between the atoms. At the Fermi level it is so large that the named shells are a poor description. Most metals' empty p shells aren't projected on, so their neighbours' counts and shares take in part of that weight."]}, "run_times": {"this_property": ["Our DFT code, r²SCAN single point with density of states, 2 runs (5 atoms, 9×9×9 k-mesh, 16×16×16 k-mesh for the density of states): 31 to 36 s each on 16 vCPUs (AMD EPYC).", "Of these, the runs added for the analysis of the shells (methods run: r²SCAN) used 9.6 vCPU-minutes.", "Of these, the runs added for the analysis of the Fermi level (methods run: r²SCAN) used 8.3 vCPU-minutes.", "A calculation may also rest on runs that weren't added for it."]}}